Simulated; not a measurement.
{"formula": "K3AmO4", "space_group": "P2/c", "property": "electric field gradients and quadrupole couplings", "method": {"name": "r²SCAN", "program": "dft", "known_error": "In our tests on 74 crystals, none a known magnet or with a U, 83 quadrupole couplings lay typically 10% from the measured ones, but small ones can be far off, and in four salts with nearly degenerate d orbitals Fe's Mössbauer splittings were mostly 1.6 to 3 times too large."}, "notes": ["The gradients are for atoms at rest. Vzz is the tensor's principal value of largest size. A coupling is the size of eQVzz/h, for the isotope's tabulated quadrupole moment Q (Stone, IAEA, INDC(NDS)-0833, 2021). A site's number counts its element's sites in the structure's order.", "Spin–orbit coupling is left out, which can move the gradients at and beside Am. In our tests it moved some heavy elements' by next to nothing, and Bi's in Bi₂Se₃ by over half.", "The gradients are those of the magnetic state, whose order, uneven filling of the orbitals or slight distortion can give a site a gradient or an asymmetry that the structure's symmetry forbids. Where it makes a site's atoms differ, the largest is given. An NQR line leaves out the hyperfine field of that order, which would split it.", "The remaining notes are on the crystal's structure and ground state.", "Nearly all the compounds of Am from which the hull is built are copies of like elements' compounds, so a missing competing phase is likelier than usual.", "A partly filled 5f shell has several states in r²SCAN, and a calculation can end in one that is up to 0.1 eV per atom above the lowest, with another gap and another ranking of the magnetic orders. In our tests against measurement, r²SCAN bound trivalent americium too weakly, by about 0.8 eV for each Am atom, and tetravalent by 0.4. So it can make americium divalent where it really isn't.", "r²SCAN puts the filled 5f levels of americium too high and the empty ones too low, so the real gap may be much wider than r²SCAN's, as it was by 1.5 to 2 eV in our tests of three dioxides.", "r²SCAN can choose the wrong magnetic order, or give one to a crystal that really has none."], "caution": "Some of these results are doubtful; see the notes after them.", "structure": {"cell": {"a": 6.525, "b": 7.412, "c": 6.172, "beta": 109.32}, "sites": [["K", "2e", 0, 0.1205, 0.25], ["K", "2e", 0, 0.6302, 0.25], ["K", "2f", 0.5, 0.3858, 0.25], ["Am", "2f", 0.5, 0.886, 0.25], ["O", "4g", 0.2937, 0.3102, 0.5619], ["O", "4g", 0.3174, 0.09, 0.0062]], "relaxed_in": "r²SCAN", "starting_structure": "a guess, made by putting other elements into another crystal's structure, with its cell estimated from like compounds, by learned potentials and a fit to DFT's volumes"}, "values": {"sites": {"K1": {"Vzz_1e21_V_per_m2": -5.43, "asymmetry": 0.38, "Vzz_axis": "at 34° to its shortest bond (to O)", "isotope": "39K", "quadrupole_coupling_size_MHz": 7.92, "highest_NQR_line_MHz": 4.05}, "K2": {"Vzz_1e21_V_per_m2": -5.87, "asymmetry": 0.15, "Vzz_axis": "at 13° to its shortest bond (to O)", "isotope": "39K", "quadrupole_coupling_size_MHz": 8.56, "highest_NQR_line_MHz": 4.3}, "K3": {"Vzz_1e21_V_per_m2": -3.67, "asymmetry": 0.85, "Vzz_axis": "along b", "isotope": "39K", "quadrupole_coupling_size_MHz": 5.36, "highest_NQR_line_MHz": 2.98}, "Am": {"Vzz_1e21_V_per_m2": null}, "O1": {"Vzz_1e21_V_per_m2": 4.95, "asymmetry": 0.45, "isotope": "17O", "quadrupole_coupling_size_MHz": 3.06, "highest_NQR_line_MHz": 0.887}, "O2": {"Vzz_1e21_V_per_m2": -4.51, "asymmetry": 0.72, "isotope": "17O", "quadrupole_coupling_size_MHz": 2.79, "highest_NQR_line_MHz": 0.774}}}, "ground_state": {"method": "r²SCAN", "program": "dft", "energy_above_hull_meV_per_atom": 0, "magnetic_order": "ferromagnetic", "kind_of_order_is_decided_in_this_method": false}, "notes_on_the_results": {"notes": ["In 10²¹ V/m², Vzz comes out as −24.2 (asymmetry 0.72) at Am. That isn't given as a value, since the f shell may be partly filled, and this calculation can't be relied on for which of its orbitals are filled.", "Where the asymmetry is near 1, Vzz's sign and axis say little.", "The remaining notes are on the crystal's structure and ground state.", "The ground state's moments on americium are the spins alone, without the orbital moments that spin–orbit coupling brings. The real moments on americium, and their order, may be quite different, or they may vanish.", "The magnetic order is undecided, since the lowest states are too close to rank with confidence."]}, "run_times": {"this_property": ["r²SCAN single point with electric field gradients (16 atoms, 144 k-points, spin-polarised): 33 s on 16 vCPUs (Intel Xeon)."]}}